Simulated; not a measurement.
{"formula": "CsCdGaBr4", "space_group": "P2_1/m", "property": "refractive index and optical absorption", "method": {"name": "r²SCAN+rVV10 by independent particles, moved to HSE06's gap, without excitons, local fields, phonons or spin–orbit coupling", "program": "dft", "known_error": "In our tests on 54 crystals with direct gaps over 1.2 eV, it missed the refractive index measured below the gap by 3% on average, while Abbe numbers were about a quarter too high, and absorption near the edge was often only half the measured."}, "notes": ["The onsets share the error of HSE06's gap. In our tests on 31 oxides and halides of Zn, Cd, Ga, In, Ge, Sn or Sb, HSE06's gap was nearly always narrower than the measured one, by 0.55 eV on average.", "Coordinates of k are in the reciprocal axes of the conventional cell.", "The remaining notes are on the crystal's structure and ground state.", "The gap of a halide in r²SCAN+rVV10 is typically 25 to 35% too narrow, by our tests."], "caution": "The crystal's structure or ground state is in some doubt; see the notes after the results.", "values": {"refractive_index_at_long_wavelengths": 1.94, "electronic_permittivity": 3.75, "refractive_index_at_589_nm": 2.01, "refractive_index_at_589_nm_by_polarisation": {"along b": 1.97, "at 52° from a": 2.01, "at 28° from c": 2.05}, "birefringence_at_long_wavelengths": 0.065, "birefringence_at_589_nm": 0.08, "abbe_number": 18, "onset_of_direct_absorption_at_1_per_μm_eV": 3.76, "onset_above_band_gap_eV": 0.12, "onset_of_direct_absorption_at_10_per_μm_eV": 3.99, "direct_absorption_at_589_nm_per_μm": 0, "efficiency_of_an_ideal_solar_cell_0.5_μm_thick_by_direct_absorption_percent": 0.4}, "structure": {"cell": {"a": 6.294, "b": 7.672, "c": 10.926, "beta": 113.83}, "sites": [["Cs", "2e", 0.302, 0.25, 0.0793], ["Cd", "2e", 0.7948, 0.25, 0.6891], ["Ga", "2e", 0.1012, 0.25, 0.461], ["Br", "2e", 0.5445, 0.25, 0.435], ["Br", "2e", 0.6578, 0.25, 0.8816], ["Br", "4f", -0.0772, 0.0199, 0.2448]], "relaxed_in": "r²SCAN+rVV10", "starting_structure": "a calculated one from the Alexandria database"}, "ground_state": {"method": "r²SCAN+rVV10", "program": "dft", "energy_above_hull_meV_per_atom": 100, "magnetic_order": "none"}, "notes_on_the_results": {"notes": ["Every transition is moved up by 0.51 eV, which makes the least direct gap 3.64 eV, as in HSE06. That is also its band gap.", "The transition across r²SCAN+rVV10's least direct gap, at the zone-boundary point k = (0.5, 0, 0), is forbidden or nearly so: its Kane energy 2|p|²/m is under 0.01 eV. The first transition at that point whose mean Kane energy is 1 eV or more lies 0.30 eV higher.", "Some polarisation reaches 1 per μm at 3.72 eV, and at 4.01 eV all of them do, a spread of 0.30 eV. The first polarisation lies at 22° from a and the last along b, 90° apart.", "Up to 11 eV, the mean ε₂, smoothed by 0.1 eV, has peaks of 1.5 at 4.1 eV, 4.4 at 5.9 eV, 4.1 at 8.0 eV and 3.4 at 9.2 eV.", "The remaining notes are on the crystal's structure and ground state.", "The crystal's relaxation moved far from the starting structure."]}, "run_times": {"this_property": ["HSE06 single point with band energies (14 atoms, 12 k-points, bands at 7 k-points): 30 s on 16 vCPUs (Intel Xeon).", "r²SCAN+rVV10 single point with independent-particle optics (14 atoms, 36 k-points, 153 bands, k·p interpolation between the k-points): 2.4 min on 4 vCPUs (Intel Xeon).", "r²SCAN+rVV10 single point with independent-particle optics (14 atoms, 36 k-points, 1 k-point for the optics, 34 empty bands): 73 s on 4 vCPUs (Intel Xeon).", "Together these used 23 vCPU-minutes."]}}